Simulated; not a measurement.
{"film": "amorphous Ga–Zn oxide (Ga:Zn = 2:1)", "defect": "one H in an oxygen vacancy", "series": "Single H atoms in oxygen vacancies in amorphous Ga–Zn oxide (Ga:Zn = 2:1), from site to site", "method": "Plane-wave PAW DFT in our DFT code, at the one k-point (¼, ¼, ¼) and at the film's own fixed lattice. r²SCAN found the structures, with the middle of a smooth cutoff at 330 eV in the searches and then at 540 eV. HSE06, DD-PBE0 and HISS are single points at those structures, at 510 eV. DD-PBE0 has 1/ε∞ = 0.313 of exact exchange, by the film's calculated ε∞, and HISS is a double range-separated hybrid. An even number of electrons was relaxed without spin, and then tested for a lower magnetic state in r²SCAN, but in the hybrids only at saddles with a narrow gap. \"HSE06, relaxed\" is no single point, but has each structure converged again in HSE06. At each charge DFT relaxed starting structures about the site, and for a full shell that stayed there a learned potential proposed more. The lowest form at the site was taken, which needn't be the lowest in the cell. Where hops were searched, it then settled, step by step, into any lower minimum that it reaches with its electrons kept, either over less than 0.2 eV or, if that minimum is no hop away, by a way no higher than its lowest hop. Values are for the settled form unless they say otherwise. Only forms with the H on metal were searched, and a hydroxyl beside trapped electrons may lie lower. Further electrons count as the defect's if a metal within 4.2 Å of the H has a good share of them, so their trap may be a new bond beside it. Some starts at −1 moved metals or an O by 1 to 3 Å to make room for one, and how fast such a form arises is unknown. The learned potential followed up only the first round of those starts, and only where that gave a new or lower form. A formation energy has the Fermi level at the conduction edge, counts O from ½O₂ and H from ½H₂ at rest, and has Kumagai and Oba's correction for a charge's images. A level (q/q′) is the Fermi level at which those charges tie. Levels are counted from the same method's conduction edge in the perfect cell, with its atoms at rest, so a negative one is in the gap and a positive one in the band. That edge is at Γ, from a 2×2×2 mesh. Electrons that spread over more than a quarter of the atoms are the band's, and give no value. Atoms' shares and charges, lengths and harmonic wavenumbers are r²SCAN's. A free energy adds the ideal gas and three modes for each atom that comes or goes, and no other change in the film's vibrations or edges. To see whether the glass itself had relaxed, each full shell's form was undone, with any missing O put back in the best of up to 25 holes. A form one hop away wasn't, and may include such a gain. It's the end of one of the lowest few hops, and others may end lower. In, Ga and Zn count as bonded to O within 2.65, 2.35 and 2.5 Å, and to H within 2.45, 2.2 and 2.25. A bond to O is broken or made if it passes that by 0.15 Å on both sides. Coordinates are in Å from the O, the vacant site, the H or the middle of two H.", "film's_making": "The film is modelled by 8 cubic, periodic and stoichiometric cells of 168 atoms, with no surface and no hydrogen of their own. A learned potential cooled each from a melt, at 10 K/ps from 1,900 to 700 K, at no pressure. r²SCAN relaxed the cells to zero pressure, though a cube keeps a shear stress of about 1 GPa, and aged them: it put a vacancy (neutral, and +2) or a proton at each O, or a hydride beside each metal atom, relaxed, undid that and relaxed again, and kept any form that was over 0.04 eV lower with no O–O or metal–metal bond. A wider search can still find lower ones. A sputtered or ALD film isn't made so, and its structure may differ.", "known_errors": "At 34 sites r²SCAN's search was repeated with twice the effort and another seed. Of their 60 forms, 49 kept their energy within 0.05 eV. Seven came out lower, by up to 0.4 eV (about 30% of r²SCAN's gap), and four higher, by up to 0.75. Forms in five compositions were relaxed again in cells eight times as large, in r²SCAN at the lower cutoff and with no new search. Some bare vacancies then gave their electrons to the band, and fell by 0.4 to 1.5 eV (30% of r²SCAN's gap or more), so the small cell can hold forms that a film wouldn't. They were all three neutral ones whose filled level lay within 0.3 eV of the conduction edge, three of 13 from there to 0.7, and seven of nine at +1 within 0.6, but none of 13 deeper forms. With electrons kept at the defect, 39 levels moved by 0.05 eV (root mean square; 4% of that gap), and 81 formation energies by 0.06, but 20 others, in which more than five atoms move over 0.5 Å, by 0.18 (15%). At the same structures, 16 r²SCAN levels differed in VASP by 0.04 eV, and 40 formation energies by 0.07 (root mean squares; 3 and 5% of the gap). From each method's conduction edge, 29 levels lay on average 0.57 eV higher in r²SCAN than in the RPA with G₀W₀'s edge, and 0.40 higher in HSE06 (19 and 14% of G₀W₀'s gap). DD-PBE0's and HISS's differed from the RPA's by 2 and 5% of it (root mean squares), though their gaps are 17% wider. Those tests were made before starts that rearrange the film were added at −1. With about twice the starts, that form's energy then stayed within 0.05 eV at 11 of 16 sites, fell at two, by up to 0.7 eV (about half of r²SCAN's gap), and rose at three, by up to 0.5. In cells eight times as large, 20 forms with two electrons trapped beside one H were relaxed again too. Five of the nine whose filled level lay over r²SCAN's conduction edge or within 0.3 eV of it gave them to the band, but none of 11 deeper ones. With their electrons kept, their levels moved by 0.05 eV (root mean square; 3% of r²SCAN's gap). ", "lab_check": "We found no measured thermodynamic level or formation energy of this defect in an amorphous film, so those and their trends with composition are unchecked. In crystalline ZnO, r²SCAN makes H on an O site a shallow donor, as is observed. Five of hydrogen's harmonic wavenumbers in crystalline ZnO and In₂O₃ were 5.3% from measured ones in r²SCAN (root mean square, with the stretches' anharmonicity taken out), which just misses our bar of 5%. This defect's two were 8% low and 5% high. HSE06's gap of amorphous InGaZnO₄ is 21% under measured ones, and DD-PBE0's and HISS's are 8 to 9% over.", "cell": {"atoms": "Ga48 Zn24 O96", "side_Å": 12.8, "film's_density_g/cm³": 5.08}, "site": "cell 4, site 104 (Ga2Zn), an O that was chosen at random, apart from its cell's others", "that_O_in_the_perfect_film": {"its_metals_(and_how_many_O_each_has)": "Ga at 1.83 Å (4 O), Ga at 1.84 Å (5 O), Zn at 2.02 Å (4 O)", "Bader_charge_e": -1.32, "electron's_potential_energy_over_the_mean_at_O_eV": 0.25, "atoms_within_3.5_Å_xyz": "O 0.00 0.00 0.00; Ga 1.36 -0.60 -1.08; Ga -1.20 1.27 -0.56; Zn 0.43 -0.68 1.86; O -1.72 0.56 -2.22; O 2.32 -0.44 1.73; O 1.64 -2.39 -0.85; O -0.23 0.75 2.92; O 1.28 0.12 -2.77; O -0.87 2.71 1.13; O -2.88 1.05 0.34; O 2.97 0.32 -0.82; O -0.66 2.91 -1.34; Ga 3.00 1.01 0.88; Ga -0.31 0.73 -3.36; O 0.03 -2.52 2.42"}, "cell's_gap_eV": {"r²SCAN": 1.93, "HSE06": 3.16, "DD-PBE0": 4.5, "HISS": 4.12, "HSE06, relaxed": 3.23}, "calculated_static_permittivity_in_the_correction": 10.4, "charges": [{"charge": "+1", "starting_structures": "28", "hydrogen_is": "H on metal", "hydrogen": [{"nearest_O_Å": 2.773, "its_metals": "Ga at 1.55 Å (4 O)", "Bader_charge_e": -0.39}], "from_the_chosen_site_Å": 0.41, "film's_change": {"furthest_move": "Ga by 1.34 Å", "move_over_0.5_Å": "1 Ga, 4 Zn and 5 O", "bonds_broken": "3 Zn–O", "bonds_made": "2 Ga–O and 3 Zn–O"}, "atoms_within_3.5_Å_xyz": "H 0.00 0.00 0.00; Ga -1.16 0.87 -0.56; O -1.72 0.12 -2.17; O -0.97 2.35 1.15; O 2.27 -1.09 1.38; Ga 2.79 0.46 0.57; O 1.89 1.80 1.46; O -2.91 0.66 0.26; O 2.73 0.13 -1.25; Zn 0.88 -1.09 2.67; O -0.87 2.57 -1.34; O -0.31 0.30 3.12; Ga 0.35 1.91 2.51; Ga 2.14 -1.32 -2.18; O 1.54 -2.73 -1.13", "H's_wavenumbers_cm⁻¹": [1953, 699, 556], "formation_energy_eV": {"r²SCAN": 3.59, "HSE06": 3.79, "DD-PBE0": 4.37, "HISS": 4.38, "HSE06, relaxed": 3.81}, "of_which_the_images'_correction_in_r²SCAN_eV": 0.12, "to_add_for_a_free_energy_eV": {"note": "Those two gases can't be in equilibrium together. In H₂, water sets a far lower potential for O, which wasn't calculated."}}, {"charge": "0", "starting_structures": "11, of which 7 gave electrons to the conduction band", "hydrogen_is": "H on metal", "hydrogen": [{"nearest_O_Å": 2.685, "its_metals": "Ga at 1.72 Å (3 O), Ga at 1.74 Å (4 O)", "Bader_charge_e": -0.46}], "trapped_electrons": {"of_the_highest_filled_level": "Ga with 3 O has 39% (and gains 0.56 e)"}, "from_the_chosen_site_Å": 0.32, "film's_change": {"furthest_move": "Zn by 1.31 Å", "move_over_0.5_Å": "1 Zn, 1 O and 1 Ga", "bonds_broken": "1 Ga–O", "bonds_made": "2 Zn–O"}, "trapped_electrons'_Kohn–Sham_level_eV": {"r²SCAN": -0.28, "HSE06": -0.8, "DD-PBE0": -1.93, "HISS": -1.31}, "formation_energy_eV": {"r²SCAN": 5.3, "HSE06": 5.37, "DD-PBE0": 5.52, "HISS": 5.84}}, {"charge": "−1", "starting_structures": "52, of which 17 gave electrons to the conduction band, 3 trapped their charge elsewhere in the film and 7 went to another place or bonding", "hydrogen_is": "H on metal", "hydrogen": [{"nearest_O_Å": 2.733, "its_metals": "Ga at 1.72 Å (4 O), Ga at 1.73 Å (3 O)", "Bader_charge_e": -0.46}], "trapped_electrons": {"of_the_highest_filled_level": "Ga with 3 O has 20% (and gains 0.64 e), Ga with 3 O has 19% (and gains 0.57 e)", "closest_of_those_metals": "Ga–Ga at 2.53 Å, against 5.17 in the perfect film"}, "from_the_chosen_site_Å": 0.43, "film's_change": {"furthest_move": "Ga by 1.65 Å", "move_over_0.5_Å": "4 Ga, 3 Zn and 7 O", "bonds_broken": "3 Ga–O and 1 Zn–O", "bonds_made": "1 Ga–O and 4 Zn–O"}, "atoms_within_3.5_Å_xyz": "H 0.00 0.00 0.00; Ga -1.32 1.00 -0.46; Ga 1.24 -0.78 -0.92; O -1.77 0.20 -2.07; O 1.17 0.02 -2.55; O -0.27 0.32 2.78; O -1.06 2.36 1.22; O 2.86 0.01 -0.56; O 1.26 -2.56 -0.65; O -0.73 2.59 -1.26; O -2.91 0.61 0.48; O 2.36 -0.80 2.06; O 1.91 2.01 1.71; Ga 2.99 0.63 1.16; Ga 0.31 2.01 2.60; Ga -0.42 0.48 -3.28; Ga -0.49 -3.28 -0.79", "H's_wavenumbers_cm⁻¹": [1526, 1027, 669], "trapped_electrons'_Kohn–Sham_level_eV": {"r²SCAN": -1.3, "HSE06": -2.09, "DD-PBE0": -3.28, "HISS": -2.75, "HSE06, relaxed": -2.07}, "formation_energy_eV": {"r²SCAN": 4.93, "HSE06": 4.61, "DD-PBE0": 4.19, "HISS": 4.68, "HSE06, relaxed": 4.59}, "to_add_for_a_free_energy_eV": {"note": "Those two gases can't be in equilibrium together. In H₂, water sets a far lower potential for O, which wasn't calculated."}}], "level_(+1/−1)_from_the_conduction_edge_eV": {"r²SCAN": 0.67, "HSE06": 0.41, "DD-PBE0": -0.09, "HISS": 0.15, "HSE06, relaxed": 0.39}, "stable_charge_at_the_conduction_edge,_before_any_hop": {"r²SCAN": "+1", "HSE06": "+1", "DD-PBE0": "−1", "HISS": "+1", "HSE06, relaxed": "+1"}, "those_methods_agree_on_it": false, "formation_energy_of_this_site's_vacancy_with_no_H,_before_any_settling_elsewhere,_by_charge_eV": {"+2": {"r²SCAN": 4.76, "HSE06": 5.25, "DD-PBE0": 6.47, "HISS": 6.4}, "0": {"r²SCAN": 3.88, "HSE06": 3.79, "DD-PBE0": 3.94, "HISS": 4.24, "HSE06, relaxed": 3.78}}, "energy_of_filling_it_from_H₂,_for_each_H,_with_electrons_at_the_conduction_edge_eV": {"from charge 0 to +1": {"r²SCAN": -0.3, "HSE06": 0.01, "DD-PBE0": 0.44, "HISS": 0.14, "HSE06, relaxed": 0.02}, "from charge +2 to +1": {"r²SCAN": -1.17, "HSE06": -1.45, "DD-PBE0": -2.1, "HISS": -2.02}}, "repeats": [{"method": "Exact exchange with RPA correlation in our DFT code, on r²SCAN's orbitals, with a screening cutoff of 200 eV and at the same k-point and structures. The program warns of so coarse a mesh, but in one InGaZnO₄ cell a 2×2×2 one moved a level and two barriers by under 0.01 eV (about 1% of a barrier). The gap and the edge are G₀W₀'s, on r²SCAN, with a 2×2×2 mesh and a screening cutoff of 100 eV, and the images' correction is r²SCAN's.", "cell's_gap_eV": 3.91, "level_(+1/−1)_from_the_conduction_edge_eV": 0.01}], "notes": ["At charge +1, the film doesn't go back once the defect is undone, but in r²SCAN stays 0.91 eV over where it began.", "At charge 0, in r²SCAN, the highest filled level lies over the conduction edge or within 0.6 eV of it, so in a larger cell the band may take its electrons.", "At charge 0, relaxing in HSE06 led to another structure, with a move of 0.6 Å, so that has no value.", "At charge −1, a start whose charge was trapped further off, and so doesn't count as this defect's, lay 0.5 eV lower in the search.", "At charge −1, a start in which the vacancy or its H went to another place or bonding lay 0.2 eV lower in the search."], "note_on_the_runs": "A run of rough relaxations has up to four, with the time of all and the steps of the longest.", "run_times": ["rough r²SCAN relaxations of a search, in our DFT code, 49 runs (168 atoms): 102 to 2,786 s each on 4 vCPUs (AMD EPYC, Intel Xeon).", "relaxations with a learned potential, and not DFT, 2 runs (168 atoms): 6 to 9 s each on one shared H100.", "r²SCAN relaxation and single point, in our DFT code, 4 runs (168 atoms): 294 to 1,253 s each on 8 vCPUs (Intel Xeon).", "single points in HSE06, DD-PBE0, HISS, with the search for lower states, in our DFT code, 3 runs (168 atoms): 64 to 135 s each on one H100.", "HSE06 relaxation and single point, in our DFT code, 3 runs (168 atoms): 25 to 92 s each on one H100.", "r²SCAN force constants by finite differences, in our DFT code, 3 runs (168 atoms): 155 to 681 s each on 8 vCPUs (AMD EPYC, Intel Xeon).", "the molecule O₂ in each method, in our DFT code (2 atoms): 43 s on one H200.", "the molecule H₂ in each method, in our DFT code (2 atoms): 56 s on one H200.", "single point with r²SCAN, then GW, in our DFT code (168 atoms): 40 s on one H100.", "single point with r²SCAN, then the RPA, in our DFT code, 2 runs (168 atoms): 92 to 93 s each on one H100.", "rough r²SCAN relaxations of a search, in our DFT code (168 atoms): 7 s on one H200.", "r²SCAN relaxation and single point, in our DFT code (168 atoms): 10 s on one H200.", "single points in HSE06, DD-PBE0, HISS, with the search for lower states, in our DFT code (168 atoms): 38 s on one H200.", "HSE06 relaxation and single point, in our DFT code (168 atoms): 18 s on one H200.", "single points in r²SCAN, HSE06, DD-PBE0, HISS, with the search for lower states, in our DFT code (168 atoms): 110 s on one H200.", "single points in HSE06, with the search for lower states, in our DFT code (168 atoms): 33 s on one H200."]}